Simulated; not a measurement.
{"material": "amorphous AlN", "defect": "Gd in place of Al", "method": "These results are calculated by density functional theory, in the hybrid HSE06 unless a key names another functional. The film is modelled by 6 periodic cells, with no surface, which were chosen from 12 for a low energy and a wide gap. First the learned potential PET-MAD-S 1.6 quenched them from the melt at about 100 K/ps, with springs to keep hot anions from pairing. r²SCAN then aged each by keeping whichever of over 100 local disturbances lowered it, and r²SCAN+rVV10 relaxed it to zero stress. Plain r²SCAN then relaxed its atoms once more. Each site is a random Al atom of a cell. The film only relaxes about the defect, and isn't melted or annealed with it, so an impurity that was there during growth may be bonded otherwise. Our plane-wave PAW DFT code relaxed each charge at fixed volume and spin, first in r²SCAN (500 eV) from distorted starts and from the neighbouring charges' structures, and then in HSE06 (450 eV) from the best of those, at the k-point (¼, ¼, ¼), with Γ too for the band edges. Spin–orbit coupling and zero-point motion are left out. Charged cells have Kumagai and Oba's correction, and vertical levels that of Gake et al., both in our own code, with the film's dielectric constants from perturbation theory in r²SCAN, at Γ in one to three of its cells.", "known_error": "In our tests, mostly on vacancies, H and main-group guests in oxides and nitrides, a site's thermodynamic level in HSE06 moved by 0.05 eV in VASP at the same structures (root mean square), by 0.2 in a cell four times as large, and by 0.2 with 60% more starts, which moved a mean of six sites by 0.1. Most hardly moved, and a few by 1 eV or more. Those starts moved HSE06's vertical levels by 0.4 eV, and formation energies in both HSE06 and r²SCAN by 0.2, apart from two sites in Si₃N₄. Where we compared them, HSE06's gaps of such cells lay from about 1.5 eV under measured ones (SiO₂ and AlN) to about 1 over (Nb₂O₅), so whether a level near an edge is in a real film's gap isn't settled.", "check_against_measurements": "We found no measured level of an identified defect in an amorphous nitride. In HSE06, eleven vertical levels in amorphous oxides were 0.9 eV from measured absorption, photoemission and detrapping energies (root mean square), which misses our bar of 0.6, though an absorption also has the attraction that these leave out. The error in a change was 1.2 eV, against 2.1 for predicting none. HSE06's thermodynamic levels in two silicate glasses failed against redox potentials in melts: under 80% of pairs were in order, and changes were worse than predicting none. A melt compensates each charge and these cells don't, and the errors follow the defect's charge, by about 1 eV for each unit.", "warnings": ["Where a relaxed state has an unpaired hole on the film's anions, its spin was only tried parallel to the 4f shell's."], "definitions": "A level is the Fermi level at which two relaxed charges are equal in energy, whatever barrier lies between them. A vertical level keeps the atoms of its first charge, and has no attraction between electron and hole. Each method's edges are its own highest filled and lowest empty levels of the same cell with nothing added. They can be tail states, and they and the film's own traps can lie on the miscoordinated atoms that a fast quench leaves. U is the level at which a charge gains an electron less that at which it loses one. It is given only at sites where every carrier is on or beside the defect, and the spin on the Gd changes in both steps with no bond between anions made or broken, so its mean needn't be the difference of the mean levels. A carrier counts as spread if under about half of it lies in a sphere of 15 atoms' volume. So small a cell can't hold a shallow, hydrogen-like state. A state with no unpaired electron is spin-restricted. Each method has its own state of each charge, which is the lowest that it found, except that one with a spread carrier has to be 0.7 eV lower to count, and one with a carrier trapped elsewhere 0.5 eV. Charges that weren't tried can be lower, as the film itself can trap further carriers. A bond is any contact within 0.45 Å of the covalent radii's sum that no third atom bridges at over 80°. Formation energies have the Fermi level at the method's own valence edge, and exchange atoms with hcp Gd and fcc Al. They leave out what the glass itself gained, where undoing the defect shows a gain. If the Gd held all the change, its formal valence would be the charge plus 3. An atom's spin or share is that in its Voronoi cell.", "charges_tried": ["+1", "0", "−1"], "site": "5 of 6", "place_angstrom": [6.67, 4.56, 1.71], "bonds_of_the_Al_that_was_there_in_r2scan": "N at 1.77, N at 1.80, N at 1.81, N at 2.02 Å", "the_host_cells_atoms_by_number_of_bonds_in_r2scan": {"Al": {"3": 2, "4": 50, "5": 2}, "N": {"3": 3, "4": 48, "5": 3}}, "structure_before_relaxing_made_from_the_r2scan_host": {"lattice_angstrom": [[10.479, -0.015, 0.032], [-0.015, 10.631, 0.062], [0.032, 0.062, 10.522]], "positions_angstrom": {"Al1": [3.15, 1.69, 5.89], "Al2": [1.75, 6.84, 5.74], "Al3": [10.29, 4.78, 3.6], "Al4": [6.52, 10.63, 10.24], "Al5": [8.08, 7.09, 2.48], "Al6": [2.25, 2.77, 8.8], "Al7": [0.48, 4.71, 6.62], "Al8": [5.97, 8.87, 3.47], "Al9": [9.98, 8.97, 7.02], "Al10": [8.47, 1.55, 9.95], "Al11": [3.83, 9.45, 5.52], "Al12": [2.97, 8.74, 2.9], "Al13": [4.85, 1.46, 7.86], "Al14": [4.55, 6.6, 1.9], "Al15": [8.0, 0.51, 7.07], "Al16": [7.97, 5.59, 5.41], "Al17": [8.32, 9.63, 1.28], "Al18": [0.63, 9.84, 2.33], "Al19": [9.01, 6.24, 8.34], "Al20": [2.17, 10.35, 8.19], "Al21": [5.87, 0.84, 5.16], "Al22": [10.29, 8.22, 10.36], "Al23": [2.81, 4.69, 3.76], "Al24": [1.4, 5.69, 9.27], "Al25": [7.61, 2.98, 6.95], "Al26": [4.69, 9.55, 8.3], "Al27": [9.5, 5.53, 0.59], "Al28": [3.67, 4.59, 6.86], "Al29": [9.61, 3.19, 1.52], "Al30": [6.46, 1.45, 2.33], "Al31": [1.29, 6.65, 1.68], "Al32": [5.45, 3.51, 4.5], "Al33": [6.77, 8.62, 6.18], "Al34": [7.8, 8.93, 8.92], "Al35": [0.27, 1.67, 6.6], "Al36": [8.44, 10.18, 4.32], "Al37": [1.11, 10.14, 5.19], "Al38": [10.3, 7.6, 4.13], "Al39": [8.29, 2.49, 4.54], "Al40": [2.15, 4.25, 1.29], "Al41": [4.29, 5.2, 9.83], "Al42": [3.2, 1.28, 3.08], "Al43": [3.3, 7.14, 7.7], "Al44": [6.4, 7.1, 0.09], "Al45": [0.46, 1.57, 3.57], "Al46": [0.76, 0.87, 0.32], "Al47": [4.6, 3.0, 1.59], "Al48": [9.87, 3.48, 9.01], "Al49": [4.78, 6.69, 4.98], "Al50": [6.12, 6.61, 7.74], "Al51": [3.08, 8.1, 10.41], "Al52": [7.17, 4.3, 9.81], "Al53": [3.65, 0.27, 0.32], "N54": [0.52, 8.19, 5.66], "N55": [8.35, 9.56, 6.15], "N56": [5.46, 4.02, 0.19], "N57": [6.38, 1.46, 6.85], "N58": [1.44, 0.96, 2.08], "N59": [7.03, 8.83, 0.12], "N60": [2.55, 4.32, 9.96], "N61": [4.51, 6.86, 0.05], "N62": [4.45, 1.88, 4.63], "N63": [1.21, 5.18, 4.79], "N64": [0.7, 3.12, 7.72], "N65": [4.61, 1.12, 1.71], "N66": [10.1, 2.3, 10.51], "N67": [3.46, 7.63, 5.92], "N68": [1.12, 8.05, 2.85], "N69": [10.17, 9.85, 0.72], "N70": [7.52, 0.82, 0.94], "N71": [9.23, 7.23, 1.07], "N72": [8.23, 4.23, 0.87], "N73": [10.2, 10.42, 3.93], "N74": [2.76, 10.07, 4.18], "N75": [8.03, 3.07, 8.78], "N76": [2.99, 3.21, 2.56], "N77": [7.16, 3.85, 5.32], "N78": [7.3, 1.01, 3.95], "N79": [6.04, 3.28, 2.76], "N80": [4.96, 0.36, 9.4], "N81": [1.91, 5.82, 7.39], "N82": [6.17, 8.52, 7.93], "N83": [3.09, 8.7, 8.66], "N84": [1.46, 1.66, 5.15], "N85": [6.47, 6.35, 1.88], "N86": [8.98, 1.88, 6.21], "N87": [9.02, 6.21, 3.88], "N88": [6.53, 6.78, 5.82], "N89": [3.71, 0.08, 6.93], "N90": [3.1, 9.31, 1.16], "N91": [3.58, 2.82, 7.44], "N92": [2.9, 5.79, 2.19], "N93": [2.22, 0.99, 9.6], "N94": [9.24, 5.37, 6.74], "N95": [5.63, 9.62, 5.1], "N96": [1.43, 7.2, 10.4], "N97": [7.24, 6.08, 9.14], "N98": [9.44, 8.08, 8.59], "N99": [7.76, 8.91, 3.01], "N100": [4.2, 4.88, 5.02], "N101": [8.02, 0.14, 8.86], "N102": [0.66, 10.47, 7.12], "N103": [4.56, 7.74, 3.34], "N104": [0.38, 4.84, 1.72], "N105": [4.53, 5.74, 8.02], "N106": [10.12, 5.24, 9.42], "N107": [9.69, 2.97, 3.39], "Gd108": [6.67, 4.56, 1.71]}}, "gap_in_hse06_ev": 3.39, "gap_in_r2scan_ev": 2.66, "levels": [{"charges": "+1/0", "above_valence_edge_in_hse06_ev": 0.19, "below_conduction_edge_in_hse06_ev": 3.2, "above_valence_edge_in_r2scan_ev": 0.11, "notes_on_hse06": ["Here the spin changes on the atoms beside the Gd, and hardly on the Gd itself."]}, {"charges": "0/−1", "above_valence_edge_in_hse06_ev": 2.93, "below_conduction_edge_in_hse06_ev": 0.46, "above_valence_edge_in_r2scan_ev": 2.31, "notes_on_hse06": ["Here a carrier lies mainly on the film's atoms beyond the defect's first neighbours at charge −1, in a trap that the film has anyway or that the defect made."]}], "vertical_levels": [{"from_charge": "+1", "to_charge": "0", "above_valence_edge_in_hse06_ev": 1.07, "below_conduction_edge_in_hse06_ev": 2.32}], "states_in_hse06": [{"charge": "+1", "unpaired_electrons": 8, "carriers": "on or beside the defect", "lowest_of_the_charges_tried_at_fermi_levels": "below 0.19 eV", "formation_energy_in_r2scan_ev": 1.88, "correction_included_in_hse06_ev": 0.45, "bonds_of_the_added_Gd": "N at 2.14, N at 2.14, N at 2.19, N at 2.57, N at 2.66, N at 2.98 Å", "atoms_with_most_spin": [{"atom": "Gd108", "spin": 7.04}, {"atom": "N79", "spin": 0.57, "from_the_added_atom_angstrom": 2.1, "bonds": "Al at 1.85, Al at 1.89, Al at 1.94, Gd at 2.14 Å"}, {"atom": "N62", "spin": 0.2, "from_the_added_atom_angstrom": 4.4, "bonds": "Al at 1.85, Al at 1.85, Al at 1.87, Al at 2.12 Å"}], "other_minima": [{"uncorrected_energy_over_this_in_hse06_ev": -0.33, "unpaired_electrons": 8, "carriers": "some trapped elsewhere in the film"}, {"uncorrected_energy_over_this_in_hse06_ev": -0.12, "unpaired_electrons": 8, "carriers": "some trapped elsewhere in the film"}], "unpaired_electrons_tried_in_either_method": [8], "starts": {"HSE06": 3, "r²SCAN": 15}, "largest_force_ev_per_angstrom": 0.033, "relaxed_positions_of_atoms_that_moved_over_0.15_angstrom": {"Al5": [8.16, 7.27, 2.39], "Al32": [5.37, 3.46, 4.7], "Al52": [7.11, 4.29, 9.99], "N56": [5.37, 3.9, 0.12], "N71": [9.38, 7.19, 1.09], "N79": [5.77, 3.08, 2.89], "N85": [6.51, 6.54, 1.93], "Gd108": [7.25, 4.63, 2.7]}}, {"charge": "0", "unpaired_electrons": 7, "carriers": "on or beside the defect", "lowest_of_the_charges_tried_at_fermi_levels": "above 0.19 eV and below 2.93 eV", "formation_energy_in_r2scan_ev": 1.99, "bonds_of_the_added_Gd": "N at 2.08, N at 2.16, N at 2.21, N at 2.56, N at 2.68, N at 2.94 Å", "atoms_with_most_spin": [{"atom": "Gd108", "spin": 6.99}], "unpaired_electrons_tried_in_either_method": [7], "starts": {"HSE06": 1, "r²SCAN": 9}, "largest_force_ev_per_angstrom": 0.027, "relaxed_positions_of_atoms_that_moved_over_0.15_angstrom": {"Al5": [8.16, 7.28, 2.39], "Al32": [5.34, 3.41, 4.53], "Al52": [7.1, 4.28, 9.97], "N56": [5.35, 3.86, 0.01], "N71": [9.39, 7.18, 1.09], "N79": [5.91, 3.14, 2.8], "N85": [6.51, 6.57, 1.91], "Gd108": [7.32, 4.66, 2.69]}}, {"charge": "−1", "unpaired_electrons": 8, "carriers": "some trapped elsewhere in the film", "lowest_of_the_charges_tried_at_fermi_levels": "above 2.93 eV", "formation_energy_in_r2scan_ev": 4.3, "correction_included_in_hse06_ev": -0.09, "bonds_of_the_added_Gd": "N at 2.08, N at 2.16, N at 2.20, N at 2.58, N at 2.67, N at 2.90 Å", "atoms_with_most_spin": [{"atom": "Gd108", "spin": 6.99}, {"atom": "Al8", "spin": 0.45, "from_the_added_atom_angstrom": 4.7, "bonds": "N at 1.89, N at 1.90, N at 1.97 Å"}, {"atom": "Al30", "spin": 0.12, "from_the_added_atom_angstrom": 3.5, "bonds": "N at 1.89, N at 1.91, N at 1.94, N at 1.96 Å"}], "unpaired_electrons_tried_in_either_method": [8], "starts": {"HSE06": 2, "r²SCAN": 11}, "largest_force_ev_per_angstrom": 0.045, "relaxed_positions_of_atoms_that_moved_over_0.15_angstrom": {"Al5": [8.12, 7.25, 2.4], "Al8": [5.94, 9.06, 3.33], "Al29": [9.76, 3.14, 1.47], "Al30": [6.32, 1.26, 2.37], "Al32": [5.35, 3.4, 4.51], "Al52": [7.11, 4.28, 9.98], "N56": [5.35, 3.89, 0.01], "N65": [4.51, 1.16, 1.61], "N71": [9.39, 7.17, 1.11], "N72": [8.35, 4.14, 0.84], "N79": [5.93, 3.07, 2.8], "Gd108": [7.33, 4.6, 2.68]}}]}